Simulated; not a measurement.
{"formula": "BaAlGe", "space_group": "P-6m2", "property": "surface energy and work function", "of": {"face": "(1 0 -1 0)", "terminations": ["half a plane of Ba, with Al at 1.26 Å beneath it as cut", "half a plane of Ba, with Ge at 1.26 Å beneath it as cut"]}, "method": {"name": "r²SCAN on a slab", "program": "dft", "known_error": "In our r²SCAN tests, work functions were 0.2 eV too low on average and up to 0.7 (37 faces of 16 crystals), and five elements' mean surface energies within 21% of measurement; compounds' are untested."}, "notes": ["Those differ slightly, which adds to the error of any difference between the runs, and can by itself fail a check.", "The surface stress is rough: in our test on one face of a metal, it went from 0.8 to 1.9 N/m with the mesh and the thickness.", "The cut leaves half of one plane on each side, and a face that ends in a whole plane can have very different values.", "The cut breaks 13.2 Ba–Al (3.62 Å), 13.2 Ba–Ge (3.62 Å), 8.8 Ba–Ba (4.35 Å) and 4.4 Al–Ge (2.51 Å) bonds per nm², for the two new faces together.", "The slab's two sides differ, so its energy and stress are their means, and any pair of numbers is in the order of the terminations.", "The slab is bare and stoichiometric. A learned potential (PET-OMat) chose its cut and starting positions, from which r²SCAN relaxed it, with its middle held. A reconstruction may have been missed, and no other thickness was tried."], "values": {"mean_surface_energy_J_per_m2": 0.79, "work_function_eV": [2.35, 2.41], "mean_tensile_surface_stress_averaged_over_directions_N_per_m": 0.5, "outer_atoms_move_out_from_slab_middle_A": [{"Ba": 0.17}, {"Ba": 0.02}]}, "structure": {"cell": {"a": 4.352, "c": 5.206}, "sites": [["Ba", "1a", 0, 0, 0], ["Al", "1d", "1/3", "2/3", 0.5], ["Ge", "1f", "2/3", "1/3", 0.5]], "relaxed_in": "r²SCAN", "starting_structure": "a calculated one from the Materials Project", "slab": {"atoms": 24, "thickness_A": 15.1, "surface_cell": {"a": 4.35, "b": 10.41, "gamma": 90.0}}}, "ground_state": {"method": "r²SCAN", "program": "dft", "energy_above_hull_meV_per_atom": 0, "magnetic_order": "none"}, "run_times": {"this_property": ["The learned potential PET-OMat, first guess at the structure, which DFT may not use (3 atoms): 11 s on 4 vCPUs (AMD EPYC).", "The learned potential PET-OMat, screening and relaxations of candidate slabs, 3 runs (at most 112 atoms): from 18 s (1 face) to 74 s (12 faces) on 16 vCPUs, summing to 1.9 min.", "r²SCAN relaxation in a fixed cell, 4 runs (cell with vacuum, 5 steps): from 8 s (9 atoms, 81 k-points) to 44 s (18 atoms, 45 k-points) on 16 vCPUs (AMD EPYC), summing to 2.0 min.", "r²SCAN single point, 3 runs: from 15 s (6 atoms, 1,352 k-points) to 38 s (15 atoms, 104 k-points, cell with vacuum) on 16 vCPUs (AMD EPYC), summing to 90 s.", "r²SCAN single point, 4 runs: from 13 s (3 atoms, 13×13×13 k-mesh) to 62 s (3 atoms, 2,288 k-points) on 4 vCPUs (AMD EPYC), summing to 2.4 min.", "r²SCAN single point (18 atoms, 104 k-points, cell with vacuum): 55 s on 16 vCPUs (AMD EPYC).", "Together these used 1.9 vCPU-hours.", "These runs were for 4 cuts of its faces together."]}}